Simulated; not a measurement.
{"formula": "C18H13Cl2NO3", "space_group": "P-1", "property": "effective masses", "method": {"name": "r²SCAN+rVV10 without spin–orbit coupling or phonons, as the bare bands' conductivity masses, averaged over each edge's carriers at 300 K", "program": "The DFT code and BoltzTraP2 26.3.1"}, "notes": ["A carrier's mass is the harmonic mean over directions.", "The distance to the next band is the least at one k-point, among the states within 0.1 eV of the edge.", "A density-of-states mass gives the effective density of states at 300 K, and can lie under the conductivity mass where a band isn't parabolic.", "Values are capped at 50 mₑ. A heavier mass is only rough, and the interpolation's noise can make it far too light.", "Coordinates of k are in the reciprocal axes of the conventional cell.", "The remaining notes are on the crystal's structure and ground state.", "In a crystal of molecules, the gap in r²SCAN+rVV10 was typically 35 to 45% narrower than by G₀W₀ in our tests."], "values": {"electron_mass_mₑ": 5.6, "electron_masses_by_direction_mₑ": {"at 6° from [101]": 2.9, "at 23° from [1−1−1]": 7.9, "at 13° from the normal to the ac plane": 16}, "electron_density_of_states_mass_mₑ": 5.2, "effective_density_of_conduction_states_at_300_K_per_cm3": 3e+20, "conduction_bottom_at": "zone-boundary point k = (0, 0.5, 0)", "distance_to_the_next_conduction_band_eV": 0.05, "hole_mass_mₑ": 18, "hole_masses_by_direction_mₑ": {"at 5° from [110]": 8.6, "at 6° from the normal to the ab plane": 30, "at 21° from [1−10]": "over 50"}, "hole_density_of_states_mass_mₑ": 10, "effective_density_of_valence_states_at_300_K_per_cm3": 8.4e+20, "valence_top_at": "near k = (0.35, −0.37, 0.11)", "distance_to_the_next_valence_band_eV": 0.03}, "structure": {"cell": {"a": 7.085, "b": 9.224, "c": 13.114, "alpha": 108.39, "beta": 91.65, "gamma": 108.6}, "sites": [["C", "2i", 0.0209, 0.1408, 0.418], ["C", "2i", 0.0192, 0.9666, 0.2345], ["C", "2i", 0.0124, 0.4516, 0.7314], ["C", "2i", 0.0944, 0.034, 0.3443], ["C", "2i", 0.0909, 0.5312, 0.8506], ["C", "2i", 0.1326, 0.9886, 0.8032], ["C", "2i", 0.1343, 0.8209, 0.6216], ["C", "2i", 0.2063, 0.0458, 0.9184], ["C", "2i", 0.213, 0.8844, 0.7307], ["C", "2i", 0.2245, 0.8037, 0.9732], ["C", "2i", 0.2534, 0.9748, 0.9886], ["C", "2i", 0.3198, 0.2251, 0.0803], ["C", "2i", 0.3873, 0.3853, 0.1627], ["C", "2i", 0.404, 0.5243, 0.1368], ["C", "2i", 0.4451, 0.4005, 0.2698], ["C", "2i", 0.4569, 0.3078, 0.6776], ["C", "2i", 0.4812, 0.6769, 0.2167], ["C", "2i", 0.4767, 0.4463, 0.6512], ["H", "2i", -0.0171, 0.4854, 0.9007], ["H", "2i", 0.0172, 0.6789, 0.2929], ["H", "2i", 0.0818, 0.1925, 0.5034], ["H", "2i", 0.0846, 0.8876, 0.1793], ["H", "2i", 0.1275, 0.5306, 0.2873], ["H", "2i", 0.1218, 0.5013, 0.6835], ["H", "2i", 0.2328, 0.5175, 0.8714], ["H", "2i", 0.3353, 0.8548, 0.7598], ["H", "2i", 0.3576, 0.5139, 0.0546], ["H", "2i", 0.3963, 0.1881, 0.6155], ["H", "2i", 0.4294, 0.2919, 0.2894], ["H", "2i", 0.4296, 0.4347, 0.5686], ["H", "2i", 0.4895, 0.7831, 0.196], ["O", "2i", 0.1249, 0.7035, 0.8758], ["O", "2i", 0.2456, 0.2059, 0.9775], ["O", "2i", 0.2814, 0.76, 0.0429], ["N", "2i", 0.3271, 0.0912, 0.0901], ["Cl", "2i", 0.23, 0.689, 0.5317], ["Cl", "2i", 0.2924, 0.9878, 0.3906]], "relaxed_in": "r²SCAN+rVV10", "starting_structure": "a measured one from the Crystallography Open Database"}, "ground_state": {"method": "r²SCAN+rVV10", "program": "dft", "energy_above_hull_meV_per_atom": 272, "magnetic_order": "none"}, "notes_on_the_results": {"notes": ["Holes, whose edge lies at a point near k = (0.35, −0.37, 0.11): 8.61 mₑ at 5° from [110], 29.9 at 6° from the normal to the ab plane and 77 at 21° from [1−10], with a harmonic mean of 18.5. Their density-of-states mass, with all bands and valleys, is 10.4 mₑ. At the edge's own wavevector, the next band lies 0.19 eV lower. Among the states within 0.1 eV of the edge, that vertical distance falls to about 0.03 eV.", "The remaining notes are on the crystal's structure and ground state.", "Its volume ends 8% smaller than in the measured structure from which it began. The calculation leaves out thermal and zero-point expansion."], "on_the_method": {"known_error": "We have no test on crystals of molecules or on bands as narrow as its electrons' and holes', whose masses depend strongly on the functional, and whose real carriers often hop as small polarons."}}, "run_times": {"this_property": ["r²SCAN+rVV10 single point with band energies, 6 runs (74 atoms, 18 k-points): from 14 s (bands at 1 k-point) to 3.8 min (bands at 320 k-points) on 16 vCPUs, summing to 8.2 min.", "BoltzTraP2, band interpolation and Boltzmann transport (74 atoms, 5 bands, 321 irreducible k-points): 5 s on 4 vCPUs (AMD EPYC).", "Together these used 2.2 vCPU-hours."]}}